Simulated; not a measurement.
{"formula": "Ba2Mn2O5", "space_group": "Pbam", "property": "dielectric response", "method": {"name": "r²SCAN+U (U = 1.7 eV on Mn) finite displacements for the vibrations and the Born charges, by forces and Berry phases, and HSE06 perturbation theory for the electronic permittivity, at 0 K, in its magnetic order", "program": "dft", "known_error": "In our tests of this method on magnetic insulators in which HSE06 gave a value, most of them with a U, the electronic permittivity was typically 5% from the measured one (12 crystals, whose mean errors reached 10%), and the static one typically 7% (15, many measured at room temperature, whose mean errors reached 21%)."}, "notes": ["Perturbation theory here doesn't take r²SCAN with spin, so the electronic permittivity is HSE06's, on the same structure.", "The indices and the reflectance, at normal incidence, hold well below the gap and above the vibrations, and the polarisability is by Clausius and Mossotti's relation. A single permittivity is a mean over directions, and the single index and the reflectance follow from the mean electronic permittivity. The principal indices are listed lowest first, and the birefringence is their spread.", "Tensors have x along a and y in the plane of a and b, and a Born tensor is that of the atom at its site's listed position, with a row for each direction of the field. An element's sites are numbered in the structure's order.", "The listed frequencies are harmonic, at Γ and transverse, with each degenerate set given once. Stability away from Γ wasn't calculated.", "The remaining notes are on the crystal's structure and ground state.", "In our tests on oxides, the gap in r²SCAN with a U missed measured ones by 0.5 eV on average, and was about as often too wide as too narrow.", "r²SCAN+U can choose the wrong magnetic order, or give one to a crystal that really has none."], "caution": "The crystal's structure or ground state is in some doubt; see the notes after the results.", "structure": {"cell": {"a": 5.757, "b": 11.357, "c": 3.884}, "sites": [["Ba", "4g", 0.2431, 0.1316, 0], ["Mn", "4h", 0.2288, 0.872, 0.5], ["O", "2b", 0, 0, 0.5], ["O", "4g", 0.2373, 0.3887, 0], ["O", "4h", 0.0193, 0.2642, 0.5]], "relaxed_in": "r²SCAN+U (U = 1.7 eV on Mn)", "starting_structure": "a guess, made by putting other elements into another crystal's structure, and relaxing or resizing it with learned potentials"}, "values": {"static_permittivity": 16.2, "electronic_permittivity": 4.99, "ionic_permittivity": 11.2, "refractive_index": 2.23, "principal_refractive_indices": [2.22, 2.228, 2.252], "birefringence": 0.032, "reflectance_below_the_gap": 0.146, "electronic_polarisability_Å3_per_formula_unit": 17.3, "static_permittivity_tensor": [[15.7, 0, 0], [0, 15.8, 0], [0, 0, 16.9]], "electronic_permittivity_tensor": [[4.93, 0, 0], [0, 4.96, 0], [0, 0, 5.07]], "born_charges_e": [{"site": "Ba", "mean": 2.75, "tensor": [[2.88, 0.75, 0], [0.16, 2.86, 0], [0, 0, 2.52]]}, {"site": "Mn", "mean": 3.53, "tensor": [[2.91, -1.11, 0], [-1.54, 3.11, 0], [0, 0, 4.58]]}, {"site": "O1", "mean": -3.01, "tensor": [[-3.13, 1.27, 0], [2.09, -4.09, 0], [0, 0, -1.82]]}, {"site": "O2", "mean": -2.61, "tensor": [[-1.62, 0.21, 0], [0.09, -1.83, 0], [0, 0, -4.38]]}, {"site": "O3", "mean": -2.17, "tensor": [[-2.6, -0.58, 0], [-0.42, -2.09, 0], [0, 0, -1.81]]}], "infrared_active_frequencies_cm-1": [94, 125, 153, 165, 170, 199, 215, 218, 219, 240, 317, 326, 328, 348, 351, 388, 407, 470, 501, 501, 574, 608], "permittivity_that_each_adds": [0.0, 0.11, 1.76, 1.27, 0.51, 0.02, 0.01, 0.04, 0.0, 0.03, 1.36, 1.24, 1.51, 1.05, 0.23, 0.1, 0.04, 0.88, 0.61, 0.18, 0.0, 0.22], "other_optical_frequencies_cm-1": [74, 82, 100, 106, 110, 111, 125, 171, 178, 180, 183, 203, 226, 234, 251, 300, 307, 325, 339, 341, 348, 370, 377, 430, 440, 456, 459, 507, 583], "highest_polar_longitudinal_frequency_cm-1": 678}, "ground_state": {"method": "r²SCAN+U", "program": "dft", "energy_above_hull_meV_per_atom": 22, "magnetic_order": "antiferromagnetic"}, "notes_on_the_results": {"notes": ["Of the 11.2 that the ions add to the mean permittivity, 1.76 comes from the vibration at 153 cm⁻¹ (kinetic energy 39% Ba, 31% Mn and 30% O), 1.51 from that at 328 cm⁻¹ (82% O and 18% Mn) and 1.36 from that at 317 cm⁻¹ (61% O and 38% Mn). The lowest vibration that adds 0.1 or more is at 125 cm⁻¹ (97% Ba), and adds 0.11. The polar vibrations' mean frequency, weighted by what each adds and taken over inverse squares, is 233 cm⁻¹.", "The lowest optical vibration's kinetic energy is 76% Ba and 16% Mn, and the highest one's 89% O and 10% Mn.", "The structure's symmetry forbids piezoelectricity.", "For comparison, the crystal was relaxed again and calculated wholly in PBEsol, with a U of 3.9 eV on Mn. Its volume there is 1.8% smaller. Its gap on the k-mesh is then 1.55 eV. That gives a mean electronic permittivity of 6.27 and a static one of 17.7, with the lowest vibration at 73 cm⁻¹. That relaxation, and any run in PBEsol with phonons or Berry phases, count in this record's times, but not in its values.", "The remaining notes are on the crystal's structure and ground state.", "The crystal lies 22 meV per atom above another structure of this formula, one from our own calculations in space group Ama2.", "In rougher runs, whose k-points may differ, another magnetic order lies only 1.4 meV per Mn below the one that is given, and has a gap in r²SCAN+U that is about 1.0 eV narrower."]}, "run_times": {"this_property": ["r²SCAN+U finite-difference Γ-point phonons with their ground state (36 atoms, 36 k-points, spin-polarised): 4.3 min on 16 vCPUs (AMD EPYC).", "r²SCAN+U single point with Berry-phase polarisation, 19 runs (36 atoms, 60 k-points, spin-polarised): 16 s to 1.7 min each on 16 vCPUs (AMD EPYC), summing to 22 min.", "HSE06 single point (36 atoms, 12 k-points, spin-polarised): 8.5 min on 16 vCPUs (AMD EPYC).", "HSE06 DFPT permittivity and Born charges with their ground state (36 atoms, 12 k-points, spin-polarised): 59 min on 32 vCPUs (AMD EPYC).", "PBEsol+U single point, 2 runs (36 atoms, 16 k-points, spin-polarised): 20 to 21 s each on 4 vCPUs (AMD EPYC).", "PBEsol+U single point (36 atoms, 80 k-points, spin-polarised): 19 s on 16 vCPUs (AMD EPYC).", "PBEsol+U search for the lowest filling of the orbitals (36 atoms, 8 k-points, spin-polarised, light settings): 16 s on 4 vCPUs (AMD EPYC).", "PBEsol+U relaxation (36 atoms, 16 k-points, spin-polarised, 6 steps): 16 s on 16 vCPUs (AMD EPYC).", "PBEsol+U single point with band energies, 2 runs (36 atoms, 80 k-points, spin-polarised): 23 s (bands at 17 k-points) and 46 s (bands at 59 k-points) on 16 vCPUs (AMD EPYC).", "PBEsol+U DFPT Γ-point phonons, permittivity and Born charges with their ground state (36 atoms, 36 k-points, further k-points of its own for the field's response, spin-polarised): 7.0 min on 16 vCPUs (AMD EPYC).", "Together these used 43 vCPU-hours."]}}